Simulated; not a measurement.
{"material": "amorphous In₃₈Al₂₉Sn₁₇Ga₁₆ oxide", "family": "amorphous oxide semiconductors", "design": {"base": "In", "second": "Sn", "second_percent": 17, "third": "Al", "third_percent": 29, "fourth": "Ga", "fourth_percent": 16}, "nominal_atomic_percent": {"Al": 11.22, "Ga": 6.19, "In": 14.7, "O": 61.32, "Sn": 6.58}, "method": "One cell of this glass, which learned potentials quenched from the melt and DFT then relaxed. One cell's values scatter about the glass's. Springs kept the hot anions from pairing. So fast a quench leaves more disorder than a real glass has, and the composition may really crystallise or unmix. VASP then calculated the cells in r²SCAN+rVV10 at one k-point, without spin. A cell counts as relaxed if no force is over 0.15 eV/Å. A learned potential proposes how the ions follow a strain or a field, and directions in which it slides are pinned. That can leave one cell's modulus a fifth too high. The moduli are Voigt's averages, an upper bound. Neighbours are counted within 1.32 times the cation's usual distance to its three nearest anions, and their means are over the cations. The mean bond length averages each kind of bond's median. The formation energy is from the elements' crystals and molecules, whose runs had their own cutoff and k-meshes, with no correction. The electrons' responses are plain r²SCAN's. The spectrum is of independent electrons on a finer mesh, with the empty bands raised by HSE06's shift. Tauc's line is fitted where α is 30,000 to 200,000 per cm, and no gap is given where it ends well below the cells' lowest transitions. The index is at 633 nm, from ε∞ in a finite field, with that spectrum's dispersion.", "check_against_measurements": {"summary": "Against measurements on dense films and bulk glasses of oxides and oxynitrides, this method's mean error, and its root-mean-square error in a change, were: density 1% low and 5% (45 cases); Young's modulus 18% low and 21% (29 cases); index 1% high and 3% (34 cases); dielectric constant κ 3% low and 37% (76 cases); Tauc gap 13% low and 23% (31 cases, and 1 with no value). Over amorphous materials of all sorts, they were 1% high and 2% for 50 bond lengths, and 1% high and 13% for 53 coordination numbers. No formation energy or thermal conductivity was compared.", "properties": {"density": {"bar": "met", "least_change_taken_as_resolved": "12%"}, "Young's modulus": {"bar": "missed, with an error in a change of 21% (23% among films), against a bar of 11% and 64% for predicting no change", "least_change_taken_as_resolved": "26%"}, "refractive index": {"bar": "missed, with an error in a change of 4.1% among films, against a bar of 3.5% and 19% for predicting no change", "least_change_taken_as_resolved": "7%"}, "dielectric constant κ": {"bar": "missed, with an error in a change of 37% (45% among films), against a bar of 15% and 90% for predicting no change", "least_change_taken_as_resolved": "57%"}, "mean bond length": {"bar": "missed, with an error in a change of 2.7% among films, against a bar of 2% and 22% for predicting no change", "least_change_taken_as_resolved": "4%"}, "mean coordination number": {"bar": "missed, with an error in a change of 13% (15% among films), against a bar of 10% and 69% for predicting no change", "least_change_taken_as_resolved": "17%"}}}, "atoms_in_the_cell": {"Al": 11, "Ga": 6, "In": 15, "O": 62, "Sn": 7}, "density_g_per_cm3": 5.651, "youngs_modulus_gpa": 131.537, "mean_coordination": 5.256, "mean_bond_length_angstrom": 2.011, "formation_energy_ev_per_atom": -2.197, "static_dielectric_constant": 12.235, "refractive_index": 1.941, "bulk_modulus_gpa": 127.038, "shear_modulus_gpa": 49.546, "electronic_dielectric_constant": 3.63, "hse06_gap_between_levels_at_gamma_ev": 3.103, "failures": [], "structure_from_the_learned_potential": {"cubic_cell_side_angstrom": 10.791, "positions_angstrom": {"Al": [[7.741, 6.471, 3.95], [1.534, 9.109, 7.107], [6.714, 6.731, 10.315], [6.148, 4.868, 2.274], [4.368, 8.526, 5.478], [3.868, 4.433, 0.1], [0.692, 2.23, 3.736], [1.649, 9.214, 10.336], [6.005, 1.472, 1.802], [4.663, 5.135, 8.408], [3.675, 7.527, 10.75]], "Ga": [[8.178, 4.042, 0.697], [1.871, 5.663, 9.345], [1.135, 3.013, 6.42], [5.235, 5.455, 5.334], [9.431, 4.449, 5.742], [0.754, 10.668, 4.646]], "In": [[0.423, 1.06, 8.946], [3.448, 3.487, 3.273], [10.032, 8.075, 5.498], [7.275, 7.021, 7.231], [8.904, 9.273, 9.077], [10.492, 5.408, 2.961], [4.073, 0.132, 3.689], [5.112, 8.222, 2.415], [8.397, 2.76, 3.218], [6.388, 10.41, 7.123], [3.441, 0.667, 7.223], [6.319, 2.339, 9.24], [9.047, 1.275, 6.48], [6.04, 2.72, 5.749], [0.497, 3.077, 0.673]], "O": [[4.883, 0.48, 8.658], [6.887, 6.134, 5.447], [2.902, 5.459, 7.797], [9.483, 6.106, 4.745], [1.927, 1.917, 7.68], [1.529, 9.485, 1.393], [4.402, 4.558, 1.731], [6.984, 1.684, 7.388], [0.129, 7.15, 1.886], [5.291, 10.208, 1.665], [9.313, 2.657, 1.375], [5.695, 8.524, 6.677], [8.012, 4.969, 2.96], [1.477, 9.934, 8.687], [1.814, 7.393, 10.202], [6.11, 6.227, 8.712], [6.82, 5.408, 0.635], [6.713, 3.153, 1.758], [6.223, 1.103, 0.077], [8.063, 3.015, 5.255], [0.501, 4.77, 6.481], [5.377, 4.071, 4.116], [10.299, 3.632, 4.024], [5.207, 4.357, 6.858], [10.493, 0.808, 3.179], [8.872, 8.281, 7.248], [2.184, 0.934, 4.108], [7.976, 10.577, 5.584], [1.145, 7.499, 6.551], [6.108, 6.563, 3.04], [1.564, 6.219, 3.901], [3.503, 9.251, 10.265], [2.122, 4.35, 10.685], [9.915, 2.992, 7.134], [0.243, 1.667, 5.422], [7.06, 1.052, 3.209], [4.423, 1.785, 2.543], [5.685, 9.412, 4.173], [3.974, 5.973, 9.996], [8.003, 3.59, 9.678], [2.542, 3.802, 5.219], [8.619, 9.862, 1.87], [1.532, 3.146, 2.473], [9.868, 5.058, 0.801], [4.841, 0.967, 5.671], [0.379, 9.018, 3.833], [4.753, 3.672, 9.524], [3.355, 7.332, 1.683], [5.552, 7.93, 0.185], [8.386, 7.334, 10.081], [3.35, 8.869, 3.885], [8.31, 8.171, 4.099], [9.371, 0.387, 8.393], [0.233, 9.957, 6.262], [6.862, 9.603, 9.086], [8.599, 5.266, 7.258], [10.481, 9.006, 10.486], [0.557, 0.871, 0.244], [3.14, 9.515, 6.468], [10.787, 5.874, 9.161], [0.111, 3.067, 9.469], [3.931, 6.735, 5.458]], "Sn": [[10.24, 6.932, 0.028], [5.367, 10.08, 10.38], [1.803, 7.965, 2.816], [2.09, 5.827, 5.865], [7.635, 9.986, 3.675], [9.583, 4.276, 8.643], [10.486, 10.384, 1.554]]}}, "structure_relaxed_by_dft": {"cubic_cell_side_angstrom": 10.778, "positions_angstrom": {"Al": [[7.741, 6.454, 3.935], [1.533, 9.106, 7.105], [6.707, 6.724, 10.313], [6.139, 4.844, 2.281], [4.356, 8.522, 5.471], [3.864, 4.43, 0.099], [0.7, 2.228, 3.732], [1.646, 9.221, 10.334], [5.99, 1.465, 1.796], [4.67, 5.126, 8.396], [3.664, 7.519, 10.739]], "Ga": [[8.167, 4.035, 0.701], [1.872, 5.658, 9.324], [1.137, 3.018, 6.423], [5.236, 5.458, 5.31], [9.412, 4.437, 5.734], [0.748, 10.655, 4.642]], "In": [[0.421, 1.07, 8.929], [3.442, 3.483, 3.263], [10.014, 8.064, 5.492], [7.266, 7.004, 7.229], [8.902, 9.26, 9.065], [10.497, 5.388, 2.961], [4.061, 0.134, 3.677], [5.103, 8.196, 2.415], [8.406, 2.715, 3.212], [6.391, 10.379, 7.116], [3.442, 0.677, 7.215], [6.321, 2.331, 9.227], [9.041, 1.265, 6.468], [6.037, 2.714, 5.739], [0.502, 3.078, 0.67]], "O": [[4.874, 0.471, 8.656], [6.893, 6.131, 5.436], [2.914, 5.455, 7.776], [9.475, 6.099, 4.73], [1.942, 1.931, 7.69], [1.518, 9.487, 1.405], [4.396, 4.556, 1.729], [6.979, 1.669, 7.372], [0.117, 7.147, 1.89], [5.294, 10.198, 1.67], [9.31, 2.636, 1.362], [5.679, 8.5, 6.682], [8.01, 4.952, 2.949], [1.477, 9.93, 8.683], [1.802, 7.392, 10.202], [6.103, 6.22, 8.713], [6.809, 5.404, 0.644], [6.712, 3.136, 1.757], [6.235, 1.093, 0.077], [8.053, 3.0, 5.239], [0.5, 4.779, 6.488], [5.377, 4.06, 4.096], [10.291, 3.62, 4.029], [5.214, 4.351, 6.846], [10.445, 0.822, 3.18], [8.865, 8.265, 7.239], [2.163, 0.933, 4.044], [7.984, 10.544, 5.566], [1.145, 7.495, 6.546], [6.091, 6.535, 3.048], [1.56, 6.214, 3.896], [3.495, 9.248, 10.269], [2.116, 4.35, 10.683], [9.899, 2.982, 7.131], [0.263, 1.665, 5.421], [7.03, 1.043, 3.213], [4.398, 1.783, 2.513], [5.663, 9.386, 4.182], [3.961, 5.97, 9.978], [7.988, 3.589, 9.661], [2.537, 3.801, 5.202], [8.591, 9.867, 1.858], [1.519, 3.173, 2.476], [9.871, 5.05, 0.791], [4.823, 0.976, 5.645], [0.359, 9.005, 3.83], [4.753, 3.666, 9.519], [3.342, 7.322, 1.686], [5.541, 7.92, 0.192], [8.382, 7.323, 10.091], [3.321, 8.871, 3.886], [8.302, 8.153, 4.057], [9.357, 0.385, 8.387], [0.225, 9.951, 6.268], [6.861, 9.579, 9.083], [8.573, 5.256, 7.252], [10.472, 9.001, 10.478], [0.563, 0.875, 0.244], [3.135, 9.516, 6.457], [10.771, 5.882, 9.132], [0.118, 3.073, 9.456], [3.921, 6.736, 5.439]], "Sn": [[10.25, 6.926, 0.022], [5.366, 10.065, 10.366], [1.793, 7.961, 2.816], [2.088, 5.824, 5.856], [7.606, 9.963, 3.668], [9.57, 4.277, 8.631], [10.459, 10.388, 1.551]]}}, "run_times": ["melt and quench on the learned potential PET-MAD-S 1.6 (with VASP's single points, to correct its pressure), 6 runs (98 to 101 atoms): 2,648 to 4,648 s each on 16 vCPUs (AMD EPYC).", "r²SCAN+rVV10 relaxation in VASP, 6 runs (98 to 101 atoms): 680 to 4,063 s each on 16 vCPUs (AMD EPYC, Intel Xeon).", "r²SCAN response to a field in VASP, 4 runs (98 to 101 atoms): 2,141 to 3,274 s each on 16 vCPUs (AMD EPYC).", "r²SCAN+rVV10 force constants in VASP, 4 runs (98 to 101 atoms): 1,571 to 1,778 s each on 16 vCPUs (AMD EPYC).", "r²SCAN+rVV10 elastic constants in VASP, 6 runs (98 to 101 atoms): 1,661 to 3,698 s each on 16 vCPUs (AMD EPYC, Intel Xeon).", "HSE06 levels in VASP, 4 runs (98 to 101 atoms): 292 to 411 s each on 16 vCPUs (AMD EPYC, Intel Xeon).", "r²SCAN optical spectrum in VASP, 4 runs (98 to 101 atoms): 1,092 to 1,837 s each on 16 vCPUs (AMD EPYC, Intel Xeon)."]}